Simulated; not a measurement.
{"formula": "ZnIn2S4", "space_group": "P-3m1", "property": "dielectric response", "method": {"name": "r²SCAN perturbation theory for the field, and r²SCAN+rVV10 finite displacements for the vibrations, at 0 K", "program": "dft", "known_error": "In our tests against measurements, in r²SCAN, electronic permittivities of main-group and closed-shell compounds were typically 4% too high (65 crystals), and static ones under 20 were 4% off (85, mostly measured at room temperature)."}, "notes": ["In our tests on crystals that have gaps under 1.5 eV and no Pb or Bi, the electronic permittivity was up to 40% off.", "The indices and the reflectance, at normal incidence, hold well below the gap and above the vibrations, and the polarisability is by Clausius and Mossotti's relation. A single permittivity is a mean over directions, and the single index and the reflectance follow from the mean electronic permittivity. The principal indices are listed lowest first, and the birefringence is their spread.", "Tensors have x along a and y in the plane of a and b, and a Born tensor is that of the atom at its site's listed position, with a row for each direction of the field. An element's sites are numbered in the structure's order.", "The listed frequencies are harmonic, at Γ and transverse, with each degenerate set given once. Stability away from Γ wasn't calculated."], "caution": "Some of these results are doubtful; see the notes after them.", "values": {"static_permittivity": 10.5, "electronic_permittivity": 6.1, "ionic_permittivity": 4.41, "refractive_index": 2.47, "principal_refractive_indices": [2.435, 2.488, 2.488], "birefringence": 0.053, "reflectance_below_the_gap": 0.18, "electronic_polarisability_Å3_per_formula_unit": 24.3, "static_permittivity_tensor": [[11.7, 0, 0], [0, 11.7, 0], [0, 0, 8.08]], "electronic_permittivity_tensor": [[6.19, 0, 0], [0, 6.19, 0], [0, 0, 5.93]], "born_charges_e": [{"site": "Zn", "mean": 1.97, "tensor": [[2.07, 0, 0], [0, 2.07, 0], [0, 0, 1.78]]}, {"site": "In1", "mean": 3.19, "tensor": [[3.85, 0, 0], [0, 3.85, 0], [0, 0, 1.86]]}, {"site": "In2", "mean": 2.6, "tensor": [[2.81, 0, 0], [0, 2.81, 0], [0, 0, 2.18]]}, {"site": "S1", "mean": -1.9, "tensor": [[-2.41, 0, 0], [0, -2.41, 0], [0, 0, -0.86]]}, {"site": "S2", "mean": -2.03, "tensor": [[-2.42, 0, 0], [0, -2.42, 0], [0, 0, -1.24]]}, {"site": "S3", "mean": -1.82, "tensor": [[-1.78, 0, 0], [0, -1.78, 0], [0, 0, -1.91]]}, {"site": "S4", "mean": -2.01, "tensor": [[-2.11, 0, 0], [0, -2.11, 0], [0, 0, -1.81]]}], "infrared_active_frequencies_cm-1": [17, 27, 40, 125, 132, 215, 246, 259, 271, 283, 315, 388], "permittivity_that_each_adds": [0.07, 0.0, 0.01, 0.05, 1.46, 0.53, 1.16, 0.61, 0.02, 0.02, 0.39, 0.08], "other_optical_frequencies_cm-1": [17, 28, 32, 77, 97, 129, 132, 229, 246, 261, 279, 285, 325, 397], "highest_polar_longitudinal_frequency_cm-1": 397}, "measured": ["Measured on ZnIn2S4 (layered): electronic permittivity 6 (in the basal plane, 300 K, infrared).", "Measured on ZnIn2S4 (phase not stated): electronic permittivity 6 (in the basal plane, 300 K, uniaxial (non-spinel) modification, infrared).", "Measured on ZnIn2S4 (R3m): refractive index 2.5 (single crystal, at 480 nm, interference fringes at 10 micrometre wavelength)."], "structure": {"cell": {"a": 3.883, "c": 24.777}, "sites": [["Zn", "2d", "1/3", "2/3", 0.0421], ["In", "2c", 0, 0, 0.2316], ["In", "2d", "1/3", "2/3", 0.6068], ["S", "2d", "1/3", "2/3", 0.1836], ["S", "2d", "1/3", "2/3", 0.4388], ["S", "2d", "1/3", "2/3", 0.703], ["S", "2d", "1/3", "2/3", 0.9384]], "relaxed_in": "r²SCAN+rVV10", "starting_structure": "a calculated one from the Materials Project"}, "ground_state": {"method": "r²SCAN+rVV10", "program": "dft", "energy_above_hull_meV_per_atom": 83, "magnetic_order": "none"}, "notes_on_the_results": {"notes": ["The least direct gap is only 0.52 eV in r²SCAN+rVV10, whose gaps are usually too narrow, so the electronic permittivity and the figures that grow with it may be too large. In our tests r²SCAN's ε∞ was 7% above measurement in GaAs, but 29% in Cu₂O, whose band edge has d states.", "Of the 4.41 that the ions add to the mean permittivity, 1.46 comes from the vibration at 132 cm⁻¹ (kinetic energy 90% S and 10% In), 1.16 from that at 246 cm⁻¹ (79% S and 21% In) and 0.61 from that at 259 cm⁻¹ (80% S and 20% In). The polar vibrations' mean frequency, weighted by what each adds and taken over inverse squares, is 181 cm⁻¹. That leaves out those under 125 cm⁻¹, which together add only 0.08.", "The lowest optical vibration's kinetic energy is 48% In, 27% Zn and 25% S, and the highest one's 84% S and 16% In.", "The lowest frequency is too near zero to tell whether the crystal would distort, since for such a vibration a real one under 20 cm⁻¹ can't be told from an imaginary one.", "The structure's symmetry forbids piezoelectricity.", "The remaining notes are on the crystal's structure and ground state.", "The crystal's relaxation moved far from the starting structure.", "The crystal lies 83 meV per atom above another structure of this formula, one from the Materials Project in space group Fd-3m.", "At its size, the gap in r²SCAN+rVV10 is typically 20 to 40% too narrow, by our tests, and can be under half the real one."]}, "run_times": {"this_property": ["r²SCAN+rVV10 finite-difference Γ-point phonons with their ground state (14 atoms, 144 k-points): 2.1 min on 16 vCPUs (Intel Xeon).", "r²SCAN DFPT permittivity and Born charges with their ground state (14 atoms, 144 k-points, 441-point k-mesh for the density and further k-points of its own for the field's response): 1.8 min on 16 vCPUs (AMD EPYC).", "Together these used 62 vCPU-minutes."]}}